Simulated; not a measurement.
{"series": "Crystals of M(C9H15O2)3(bipy) (C9H15O2 is CC(C)C(=O)C=C([O-])C(C)C; bipy is c1ccnc(c1)-c1ccccn1)", "what_changes": "the metal M, or the crystal's form", "about": "These values are gathered from the members' own records, and the series may have further members that aren't given here. A pair of members is compared in the methods that have both. The methods disagree on it if two put it in opposite orders, each by more than any stated margin, and it's otherwise too close to tell if one is within that margin. Signs are counted likewise. A percentage is null where the mean size is within the margin. Agreement between methods doesn't show that they're right.", "quantities": [{"quantity": "the static energy of sublimation, in kJ/mol", "methods_and_checks": ["Plane-wave PAW DFT in VASP 6.6.1, at 520 eV, without spin–orbit coupling. rev-vdW-DF2 relaxed the crystal, with its cell and in its starting symmetry unless a mode at Γ proved clearly unstable, and the free molecule. r²SCAN-D4, r²SCAN+rVV10 and, in all but the dearest crystals, PBE0-D4 are single points on those structures. The compound is taken to stay this crystal and to evaporate whole: melting, other crystal forms, the loss of a ligand and decomposition weren't calculated, so a value doesn't show that it can be sublimed. In a check against measurements, rev-vdW-DF2 met our marks for enthalpies and temperatures, but missed our mark for changes between like compounds. They're mostly halides, carbonyls, cyclopentadienyls and β-diketonates, with no amide or alkoxide. Some vibrations, single points and gases' shapes were redone after its first scores. On 69 measured crystals the enthalpy's mean error was 13% in rev-vdW-DF2, 13% in r²SCAN-D4, 19% in r²SCAN+rVV10 and 11% in PBE0-D4, with biases of +8%, +3%, +17% and +3%. Part of that is the measurements', as two of one compound differ by 13% on average, in the 39 that have several. In rev-vdW-DF2 the change between 92 like pairs was off by 14 kJ/mol (81% of its mean size), with the right sign in 40 of the 53 changes of 10 kJ/mol or more. On 29, the kelvins at which a measured pressure is reached were off by 8%, 12%, 8% and 12%, in that order of methods, and the pressures by a mean 1.0, 1.6, 1.0 and 1.7 powers of ten. For the 16 metal-organics, hypothetical packings included, log10 of the calculated pressure over the measured one averaged +1.2, +1.9, +0.1 and +2.4, and 9 M(acac)3's entropies of sublimation were 12 to 20% too high, which r²SCAN+rVV10's high enthalpies offset. Hypothetical packings were off by 24% in 25 enthalpies and 15% in 6 temperatures, in rev-vdW-DF2. The worst temperature, ZrBr4's, was off by -44%."], "members": [{"member": "Y(C9H15O2)3(bipy) in P-1, hypothetical, packed as its analogue in COD 7233509", "rev-vdW-DF2": 191.6, "r²SCAN-D4": 172.2, "r²SCAN+rVV10": 200.6, "PBE0-D4": 164.6}, {"member": "La(C9H15O2)3(bipy) in P-1, hypothetical, packed as its analogue in COD 7233509", "rev-vdW-DF2": 197.9, "r²SCAN-D4": 179.4, "r²SCAN+rVV10": 205.9, "PBE0-D4": 173.6}, {"member": "Er(C9H15O2)3(bipy) in P-1, COD 7233509", "rev-vdW-DF2": 190.5, "r²SCAN-D4": 170.5, "r²SCAN+rVV10": 199.3, "PBE0-D4": 163.0}, {"member": "Lu(C9H15O2)3(bipy) in P-1, hypothetical, packed as its analogue in COD 7233509", "rev-vdW-DF2": 188.4, "r²SCAN-D4": 168.3, "r²SCAN+rVV10": 197.6, "PBE0-D4": 160.5}], "agreement": {"margin": 2.0, "all methods": {"on_each_member's_sign": {"agree": 4, "disagree": 0}, "on_each_pair's_order": {"agree": 4, "disagree": 0, "too_close_to_tell": 2}}, "r²SCAN-D4 against rev-vdW-DF2": {"on_each_member's_sign": {"agree": 4, "disagree": 0}, "on_each_pair's_order": {"agree": 5, "disagree": 0, "too_close_to_tell": 1}, "mean_difference": -19.5, "mean_absolute_difference_as_percent_of_the_mean_size": 10.2, "mean_absolute_difference_in_changes_between_members_as_percent_of_their_mean_size": 18.2}, "r²SCAN+rVV10 against rev-vdW-DF2": {"on_each_member's_sign": {"agree": 4, "disagree": 0}, "on_each_pair's_order": {"agree": 4, "disagree": 0, "too_close_to_tell": 2}, "mean_difference": 8.75, "mean_absolute_difference_as_percent_of_the_mean_size": 4.6, "mean_absolute_difference_in_changes_between_members_as_percent_of_their_mean_size": 12.8}, "PBE0-D4 against rev-vdW-DF2": {"on_each_member's_sign": {"agree": 4, "disagree": 0}, "on_each_pair's_order": {"agree": 5, "disagree": 0, "too_close_to_tell": 1}, "mean_difference": -26.7, "mean_absolute_difference_as_percent_of_the_mean_size": 13.9, "mean_absolute_difference_in_changes_between_members_as_percent_of_their_mean_size": 38.2}}}]}